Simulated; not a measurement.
{"series": "Ru(dmbd)(CO)* → Ru(CO)* + dmbd* (dmbd is 2,3-dimethylbutadiene, C6H10), on the clean faces of conductors", "what_changes": "the face", "about": "These values are gathered from the members' own records, and the series may have further members that aren't given here. A pair of members is compared in the methods that have both. The methods disagree on it if two put it in opposite orders, each by more than any stated margin, and it's otherwise too close to tell if one is within that margin. Signs are counted likewise. A percentage is null where the mean size is within the margin. Agreement between methods doesn't show that they're right.", "quantities": [{"quantity": "the reaction's energy, in eV", "methods_and_checks": ["Plane-wave PAW DFT. rev-vdW-DF2 made the structures and vibrations, from starts that learned potentials proposed, and r²SCAN+rVV10, optB88-vdW and RPBE are single points on those structures. optB88-vdW is close kin to rev-vdW-DF2, so their agreement shows little, and RPBE has no dispersion, so it binds large fragments too weakly. A star marks what is adsorbed. Each fragment is alone in its cell on a clean face, where a film that grows is crowded and rough. Energies are electronic, with no zero-point energy unless they say so. Against 9 binding energies of H, O and small molecules on Ru, Rh and Ir, derived from measurements, the mean absolute error was 0.33 eV (29% of the mean size) in rev-vdW-DF2, 0.49 (43%) in r²SCAN+rVV10, 0.33 (29%) in optB88-vdW and 0.29 (25%) in RPBE. In rev-vdW-DF2, all of them were too strong. RPBE's error is mostly that of NH₃ and two alkanes, which it binds too weakly or not at all. In rev-vdW-DF2, 7 differences between them of over 0.2 eV (0.61 on average) were 25% off, and 100% had the right sign. So rev-vdW-DF2 missed our pass mark (0.2 eV and 25%, with differences under 50% off and 85% right in sign). Trends between faces are barely tested. No measured case had a halogen, a precursor or a large ligand, or was on Mo or a compound. In all 26 whole reactions that were checked against tabulated enthalpies (of metal halides, carbonyls and RuO₄), all four methods put the way from the gaseous precursor to the film too far uphill, by a mean 1.6 to 1.9 eV a molecule (47% to 57% of the mean size). Their spread doesn't show this error, and how it's shared among the steps is unknown."], "members": [{"member": "CsCl-type RuSi(110)", "rev-vdW-DF2": 1.02, "r²SCAN+rVV10": 1.05, "optB88-vdW": 1.03, "RPBE": 1.36}, {"member": "Ru(0001)", "rev-vdW-DF2": 0.01, "r²SCAN+rVV10": 0.01, "optB88-vdW": 0.17, "RPBE": 0.14}, {"member": "Ru(10-11)", "rev-vdW-DF2": -0.06, "r²SCAN+rVV10": -0.03, "optB88-vdW": -0.08, "RPBE": -0.09}, {"member": "Ru(10-15)", "rev-vdW-DF2": -0.27, "r²SCAN+rVV10": -0.23, "optB88-vdW": -0.3, "RPBE": -0.5}, {"member": "RuAl(100)", "rev-vdW-DF2": 0.87, "r²SCAN+rVV10": 1.35, "optB88-vdW": 0.66, "RPBE": 0.75}, {"member": "RuAl(110)", "rev-vdW-DF2": 0.53, "r²SCAN+rVV10": 0.65, "optB88-vdW": 0.53, "RPBE": 0.76}], "agreement": {"margin": 0.05, "all methods but RPBE": {"on_each_member's_sign": {"agree": 4, "disagree": 0, "too_close_to_tell": 2}, "on_each_pair's_order": {"agree": 13, "disagree": 1, "too_close_to_tell": 1}}, "all methods": {"on_each_member's_sign": {"agree": 4, "disagree": 0, "too_close_to_tell": 2}, "on_each_pair's_order": {"agree": 12, "disagree": 1, "too_close_to_tell": 2}}, "r²SCAN+rVV10 against rev-vdW-DF2": {"on_each_member's_sign": {"agree": 4, "disagree": 0, "too_close_to_tell": 2}, "on_each_pair's_order": {"agree": 13, "disagree": 1, "too_close_to_tell": 1}, "mean_difference": 0.117, "mean_absolute_difference_as_percent_of_the_mean_size": 25.4, "mean_absolute_difference_in_changes_between_members_as_percent_of_their_mean_size": 27.5}, "optB88-vdW against rev-vdW-DF2": {"on_each_member's_sign": {"agree": 5, "disagree": 0, "too_close_to_tell": 1}, "on_each_pair's_order": {"agree": 15, "disagree": 0}, "mean_difference": -0.015, "mean_absolute_difference_as_percent_of_the_mean_size": 15.6, "mean_absolute_difference_in_changes_between_members_as_percent_of_their_mean_size": 20.4}, "RPBE against rev-vdW-DF2": {"on_each_member's_sign": {"agree": 5, "disagree": 0, "too_close_to_tell": 1}, "on_each_pair's_order": {"agree": 14, "disagree": 0, "too_close_to_tell": 1}, "mean_difference": 0.0533, "mean_absolute_difference_as_percent_of_the_mean_size": 39.1, "mean_absolute_difference_in_changes_between_members_as_percent_of_their_mean_size": 41.6}}}, {"quantity": "the barrier, as the rise from the reactants to the highest of them, the top and the products, in eV", "methods_and_checks": ["Plane-wave PAW DFT. rev-vdW-DF2 made the structures and vibrations, from starts that learned potentials proposed, and r²SCAN+rVV10, optB88-vdW and RPBE are single points on those structures. optB88-vdW is close kin to rev-vdW-DF2, so their agreement shows little, and RPBE has no dispersion, so it binds large fragments too weakly. A star marks what is adsorbed. Each fragment is alone in its cell on a clean face, where a film that grows is crowded and rough. Energies are electronic, with no zero-point energy unless they say so. Against 15 barriers of small molecules on Ru, Rh, Ir and NiAl, derived from measurements (three are those of functionals that match molecular beams, one of them RPBE), the mean absolute error was 0.41 eV (46% of the mean size) in rev-vdW-DF2, 0.50 (55%) in r²SCAN+rVV10, 0.35 (39%) in optB88-vdW and 0.16 (18%) in RPBE. On average rev-vdW-DF2 put the 7 from the gas 0.56 eV (77%) too low, the 5 splittings on the surface 0.29 eV (31%) too low and the 3 recombinations 0.28 eV (22%) too high. In rev-vdW-DF2, 29 differences between them of over 0.2 eV (0.87 on average) were 58% off, and 86% had the right sign. So rev-vdW-DF2 missed our pass mark (0.2 eV and 25%, with differences under 50% off and 85% right in sign). RPBE met it. Trends between faces are barely tested. No measured case had a halogen, a precursor or a large ligand, or was on Mo or a silicide. In all 26 whole reactions that were checked against tabulated enthalpies (of metal halides, carbonyls and RuO₄), all four methods put the way from the gaseous precursor to the film too far uphill, by a mean 1.6 to 1.9 eV a molecule (47% to 57% of the mean size). Their spread doesn't show this error, and how it's shared among the steps is unknown."], "members": [{"member": "CsCl-type RuSi(110)", "r²SCAN+rVV10": 2.01, "optB88-vdW": 1.79, "RPBE": 2.02}, {"member": "Ru(0001)", "note": "On the lowest proposed path DFT found no saddle, and its start relaxed straight to the products. ", "r²SCAN+rVV10": 0.67, "optB88-vdW": 0.67, "RPBE": 0.78}, {"member": "Ru(10-11)", "note": "On the lowest proposed path DFT found no saddle, and its products relaxed straight back to the reactants. The path may rise further, so the barrier is a lower bound for it. ", "rev-vdW-DF2": 1.06, "r²SCAN+rVV10": 1.15, "optB88-vdW": 0.96, "RPBE": 1.09}, {"member": "Ru(10-15)", "note": "On a rigid slab the saddle has no imaginary mode, so its lowest one is left out of the rates. ", "rev-vdW-DF2": 0.41, "r²SCAN+rVV10": 0.44, "optB88-vdW": 0.37, "RPBE": 0.36}, {"member": "RuAl(100)", "note": "On the lowest proposed path DFT couldn't converge this step's saddle, so the barrier is only an estimate, which may be too high or too low. ", "rev-vdW-DF2": 1.59, "r²SCAN+rVV10": 1.85, "optB88-vdW": 1.4, "RPBE": 1.65}, {"member": "RuAl(110)", "rev-vdW-DF2": 1.0, "r²SCAN+rVV10": 1.13, "optB88-vdW": 0.92, "RPBE": 1.2}]}]}